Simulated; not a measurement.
{"formula": "BaCo2(PO4)2", "space_group": "R-3", "property": "phonon spectrum", "method": {"name": "harmonic phonons by finite displacements in r²SCAN+U", "program": "The DFT code for the forces and phonopy 4.13 for the interpolation, with our own scripts for the force constants and sums", "known_error": "In our tests of r²SCAN on magnetic insulators, mostly with a U, the highest optical frequency at Γ, without any longitudinal shift, was typically 1% from the measured one and at worst 35% (17 crystals), and the entropy, which lacks the spins' part, up to 22% too low (4)."}, "notes": ["The force constants are from frozen waves at 4 distinct wavevectors, on a superlattice that is at least 9 Å across.", "The LO–TO splitting is from Born charges and ε∞ found by perturbation theory with PBEsol+U, on the crystal as relaxed in PBEsol+U, with a U of 3.32 eV on Co, so the longitudinal modes and the highest frequency are less sure than the rest.", "On a superlattice under 10 Å across the displacements may be off by 5% or more, since it has few of the long waves on which they rest.", "The sums over the modes are given whether or not the crystal survives to each temperature, and leave out anharmonicity, thermal expansion and the spins' part.", "An instability between the calculated wavevectors could be missed, as could a weak one to a uniform strain.", "The Debye temperature is that of a Debye spectrum with the same mean frequency, and can lie far from the usual one, which rests on the sound waves.", "The dispersion's lines are in the reciprocal axes of the conventional cell, and run from Γ up to the wave that doubles the primitive cell. A point with * is interpolated, which is least sure for the lowest branches, and can make a real mode imaginary. At ζ = 0 the longitudinal modes have their shift for that direction. On a superlattice under 10 Å across, a low mode with * can be off by half or more, as one was in our test of HfVGe.", "Wavevectors q are in the reciprocal axes of the conventional cell.", "The remaining notes are on the crystal's structure and ground state.", "In our tests on oxides, the gap in r²SCAN with a U missed measured ones by 0.5 eV on average, and was about as often too wide as too narrow.", "r²SCAN+U can choose the wrong magnetic order, or give one to a crystal that really has none."], "caution": "Some of these results are doubtful; see the notes after them.", "structure": {"cell": {"a": 4.86, "c": 23.267}, "sites": [["Ba", "3a", 0, 0, 0], ["Co", "6c", 0, 0, 0.1703], ["P", "6c", 0, 0, 0.4256], ["O", "6c", 0, 0, 0.3605], ["O", "18f", 0.0116, 0.309, 0.5526]], "relaxed_in": "r²SCAN+U (U = 2.3 eV on Co)", "starting_structure": "a calculated one from the Materials Project"}, "values": {"has_imaginary_modes": false, "highest_frequency_cm-1": 1167, "optical_frequencies_at_gamma_cm-1": [85, 85, 97, 141, 179, 179, 192, 192, 194, 194, 262, 262, 269, 269, 272, 295, 367, 421, 433, 433, 460, 460, 506, 563, 583, 583, 593, 593, 918, 923, 923, 930, 930, 939, 1085, 1166], "frequencies_at_zone_boundary_cm-1": {"q = (0, 0, 3/2)": [60, 60, 61, 61, 69, 107, 142, 151, 151, 189, 189, 232, 232, 258, 258, 264, 264, 276, 331, 366, 422, 426, 426, 464, 464, 534, 563, 585, 585, 591, 591, 923, 923, 930, 930, 933, 939, 1165, 1167], "q = (0, 1/2, 1)": [67, 74, 100, 116, 125, 150, 167, 171, 172, 189, 200, 227, 238, 243, 248, 257, 259, 283, 286, 322, 353, 438, 454, 466, 468, 506, 553, 595, 596, 599, 605, 918, 922, 947, 950, 957, 1037, 1102, 1107], "q = (1/2, 0, 1/2)": [68, 74, 99, 111, 113, 150, 153, 167, 192, 196, 208, 224, 236, 238, 252, 257, 260, 280, 291, 319, 353, 430, 457, 466, 472, 506, 553, 594, 597, 598, 605, 916, 923, 948, 950, 953, 1042, 1096, 1112]}, "dispersion_cm-1": {"(ζ, 0, 0)": {"ζ = 0": [0, 0, 0, 85, 94, 97, 141, 179, 179, 192, 194, 194, 203, 262, 269, 269, 272, 295, 320, 367, 421, 433, 433, 460, 462, 506, 563, 583, 593, 593, 603, 918, 923, 930, 930, 939, 1025, 1085, 1166], "ζ = 3/4*": [59, 67, 82, 94, 99, 135, 143, 162, 171, 201, 211, 219, 228, 247, 254, 264, 265, 284, 298, 342, 381, 430, 449, 466, 471, 504, 556, 590, 592, 595, 611, 919, 924, 933, 939, 952, 1004, 1120, 1138], "ζ = 3/2": [67, 74, 100, 116, 125, 150, 167, 171, 172, 189, 200, 227, 238, 243, 248, 257, 259, 283, 286, 322, 353, 438, 454, 466, 468, 506, 553, 595, 596, 599, 605, 918, 922, 947, 950, 957, 1037, 1102, 1107]}, "(ζ, ζ, 0)": {"ζ = 0": [0, 0, 0, 85, 94, 97, 141, 179, 179, 192, 194, 194, 203, 262, 269, 269, 272, 295, 320, 367, 421, 433, 433, 460, 462, 506, 563, 583, 593, 593, 603, 918, 923, 930, 930, 939, 1025, 1085, 1166], "ζ = 1/3*": [67, 92, 93, 116, 123, 130, 155, 172, 186, 204, 216, 222, 235, 240, 249, 260, 261, 264, 292, 316, 347, 444, 449, 468, 471, 506, 553, 586, 590, 605, 609, 919, 923, 946, 947, 1004, 1006, 1097, 1106], "ζ = 1/2": [67, 74, 100, 116, 125, 150, 167, 171, 172, 189, 200, 227, 238, 243, 248, 257, 259, 283, 286, 322, 353, 438, 454, 466, 468, 506, 553, 595, 596, 599, 605, 918, 922, 947, 950, 957, 1037, 1102, 1107]}, "(0, 0, ζ)": {"ζ = 0": [0, 0, 0, 85, 85, 138, 141, 179, 179, 192, 192, 194, 194, 262, 262, 269, 269, 272, 328, 367, 421, 433, 433, 460, 460, 530, 563, 583, 583, 593, 593, 923, 923, 930, 930, 932, 939, 1158, 1166], "ζ = 3/4*": [32, 32, 43, 79, 79, 125, 142, 161, 161, 189, 189, 217, 217, 261, 261, 266, 266, 274, 330, 367, 422, 430, 430, 462, 462, 532, 563, 584, 584, 592, 592, 923, 923, 930, 930, 932, 939, 1161, 1167], "ζ = 3/2": [60, 60, 61, 61, 69, 107, 142, 151, 151, 189, 189, 232, 232, 258, 258, 264, 264, 276, 331, 366, 422, 426, 426, 464, 464, 534, 563, 585, 585, 591, 591, 923, 923, 930, 930, 933, 939, 1165, 1167]}}, "density_of_states": {"bin_width_cm-1": 100, "percent_of_modes": [9, 16, 22, 6, 10, 12, 3, 0, 0, 13, 3, 4]}, "mean_frequency_cm-1": 447, "mean_frequency_by_element_cm-1": {"Ba": 85, "Co": 210, "P": 636, "O": 504}, "debye_temperature_of_the_mean_frequency_K": 857, "widest_gap_cm-1": 299, "branch_groups": [{"branches": 25, "range_cm-1": [0, 472], "kinetic_energy_percent": {"O": 56, "Co": 24, "Ba": 12}}, {"branches": 1, "range_cm-1": [502, 534], "kinetic_energy_percent": {"O": 76, "P": 23}}, {"branches": 1, "range_cm-1": [553, 563], "kinetic_energy_percent": {"O": 83, "P": 17}}, {"branches": 4, "range_cm-1": [583, 617], "kinetic_energy_percent": {"O": 76, "P": 22}}, {"branches": 6, "range_cm-1": [916, 1042], "kinetic_energy_percent": {"O": 71, "P": 29}}, {"branches": 2, "range_cm-1": [1085, 1167], "kinetic_energy_percent": {"O": 58, "P": 42}}], "zero_point_energy_meV_per_atom": 83.1, "vibrational_free_energy_meV_per_atom": {"50 K": 83, "100 K": 81, "200 K": 73, "298 K": 57, "600 K": -23, "1000 K": -182}, "vibrational_entropy_J_per_K_mol_atoms": {"50 K": 1.3, "100 K": 4.8, "200 K": 12.0, "298 K": 18.2, "600 K": 32.0, "1000 K": 43.7}, "isochoric_heat_capacity_J_per_K_mol_atoms": {"50 K": 2.9, "100 K": 7.4, "200 K": 13.6, "298 K": 17.1, "600 K": 22.0, "1000 K": 23.7}, "isochoric_specific_heat_at_298_K_J_per_g_K": 0.501, "mean_on_site_force_constant_N_per_m": {"Ba": 70, "Co": 184, "P": 974, "O": 322}, "rms_displacement_along_one_axis_at_298_K_Å": {"Ba": 0.096, "Co": 0.077, "P": 0.067, "O": 0.087}, "rms_displacement_along_one_axis_at_0_K_Å": {"Ba": 0.04, "Co": 0.041, "P": 0.039, "O": 0.056}, "rms_displacement_by_axis_at_298_K_Å": {"Ba": {"c": 0.105, "perpendicular to c": 0.092}, "Co": {"c": 0.092, "perpendicular to c": 0.068}, "P": {"c": 0.076, "perpendicular to c": 0.063}, "O": {"c": 0.096, "perpendicular to c": 0.082}}}, "ground_state": {"method": "r²SCAN+U", "program": "dft", "energy_above_hull_meV_per_atom": 0, "magnetic_order": "ferromagnetic", "kind_of_order_is_decided_in_this_method": false}, "notes_on_the_results": {"notes": ["Those differ slightly, which adds to the error of any difference between the runs, and can by itself fail a check.", "The optical frequencies at Γ are without the shift of the longitudinal modes, which takes none above the highest.", "The zone's boundary is listed only where a wave doubles the cell. The softest mode there has 89% of its kinetic energy on Ba, and moves the atoms mostly perpendicular to c. Ba moves furthest.", "The forces are those of its calculated ferromagnetic order at 0 K.", "The remaining notes are on the crystal's structure and ground state.", "The crystal's relaxation began in space group P-1 with 13 atoms in the primitive cell, and ended within 0.03 Å of the higher symmetry of space group R-3.", "The magnetic order is undecided, since the lowest states are too close to rank with confidence."]}, "run_times": {"this_property": ["r²SCAN+U single point (13 atoms, 128 k-points, spin-polarised): 26 s on 4 vCPUs (Intel Xeon).", "r²SCAN+U single point, 63 runs (spin-polarised): from 15 s (13 atoms, 128 k-points) to 84 s (26 atoms, 64 k-points) on 16 vCPUs, summing to 40 min.", "PBEsol+U single point (13 atoms, 64 k-points, spin-polarised): 13 s on 4 vCPUs (Intel Xeon).", "PBEsol+U search for the lowest filling of the orbitals, 2 runs (13 atoms, 25 k-points, spin-polarised, light settings): 6 s to 2.9 min each on 4 vCPUs (Intel Xeon).", "PBEsol+U single point, 6 runs (13 atoms, spin-polarised): from 8 s (32 k-points, light settings) to 86 s (64 k-points) on 4 vCPUs (Intel Xeon), summing to 3.2 min.", "PBEsol+U relaxation (13 atoms, 64 k-points, spin-polarised, 6 steps): 18 s on 4 vCPUs (Intel Xeon).", "PBEsol+U single point with band energies, 2 runs (13 atoms, 256 k-points, spin-polarised): 12 s (bands at 70 k-points) and 13 s (bands at 45 k-points) on 16 vCPUs (Intel Xeon).", "PBEsol+U DFPT permittivity and Born charges with their ground state (13 atoms, 108 k-points, further k-points of its own for the field's response, spin-polarised): 52 s on 16 vCPUs (AMD EPYC).", "phonopy, phonon spectrum and thermal properties from given force constants (13 atoms): 18 s on 4 vCPUs (Intel Xeon).", "phonopy, phonon density of states from given force constants (13 atoms): 9 s on 4 vCPUs (Intel Xeon).", "phonopy, phonon dispersion from given force constants (13 atoms): 1 s on 4 vCPUs (Intel Xeon).", "Together these used 11 vCPU-hours."]}}